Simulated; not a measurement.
{"material": "NiSb₂", "family": "compounds of solder joints and wire bonds", "design": {"compound": "NiSb2", "pad": "Ni", "solder": "Sb"}, "formula": "NiSb2", "started_from": "a measured structure of the plain compound (Acta Chemica Scandinavica A 28, 996, 1974; Crystallography Open Database 9012553)", "space_group_of_that_start": "Pnnm", "method": "r²SCAN, at 0 K, with the cell and atoms relaxed and without spin–orbit coupling", "check_against_measurements": {"summary": "For plain compounds the change of volume passed its check against diffraction, where differences between two missed by 1.6 percentage points (root mean square, 106 crystals), or 2.1 for those of Fe and Co (19). Differences in the heat missed calorimetry's by 11 kJ for each mole of atoms on 44 crystals, and by 9 on 8 of Fe and Co. Young's modulus was compared with measurements on 15, one of them calculated in another structure, while Fe₃Al, tried later, gave no value. The energy above rivals is unchecked.", "properties": {"change of volume": {"bar": "met", "least_change_taken_as_resolved": "2.2 percentage points"}, "heat of reaction": {"bar": "missed, with an error in a change of 11 kJ for each mole of atoms, against a bar of 8 and 27 for predicting no change", "least_change_taken_as_resolved": "11.1 kJ/mol of atoms"}, "Young's modulus": {"bar": "missed, with an error in a ratio of a factor of 1.33, against a bar of 1.22 and 1.58 for predicting no change", "least_change_taken_as_resolved": "34%"}}}, "warnings": "The compound is in the lowest of the ordered structures that were tried, which isn't always the one that is known, and it may form only when hot or under pressure. Most measured compounds of Cu, Ni, Fe and Co give out more heat than is calculated, so a positive heat needn't mean that one doesn't form. The rivals are the elements and a list of binary compounds, calculated in the same way, with no solid solutions or ternary compounds. Phonons aren't tested.", "volume_change_on_forming_from_the_solid_elements_percent": -13.99, "heat_of_formation_kJ_per_mole_of_atoms": -18.81, "energy_above_its_rivals_kJ_per_mole_of_atoms": -2.18, "rivals_lowest_mixture_by_shares_of_the_atoms": {"NiSb": 0.333, "NiSb3": 0.667}, "largest_move_of_an_atom_on_relaxing_angstrom": 0.01, "largest_strain_of_the_cells_shape_percent": 0.7, "passes_the_test_of_stability": true, "test_of_stability": "On relaxing, no atom moves by over 0.6 Å and the cell's shape strains by at most 12%. The crystal also lies at most 5 kJ for each mole of atoms above its rivals, or, if the compound without additives already lies above its own rivals, at most 5 kJ more than that.", "volume_cubic_angstrom_per_atom": 21.136, "density_g_per_cm3": 7.914, "structure_before_relaxing": {"cell_angstrom": [[5.182, 0.0, 0.0], [0.0, 6.317, 0.0], [0.0, 0.0, 3.84]], "symbols": ["Ni", "Ni", "Sb", "Sb", "Sb", "Sb"], "fractional_positions": [[0.0, 0.0, 0.0], [0.5, 0.5, 0.5], [0.2189, 0.3593, 0.0], [0.7811, 0.6407, 0.0], [0.7189, 0.1407, 0.5], [0.2811, 0.8593, 0.5]]}, "structure_after_relaxing": {"cell_angstrom": [[5.1831, 0.0, 0.0], [0.0, 6.3096, 0.0], [0.0, 0.0, 3.8778]], "symbols": ["Ni", "Ni", "Sb", "Sb", "Sb", "Sb"], "fractional_positions": [[0.0, 0.0, 0.0], [0.5, 0.5, 0.5], [0.22007, 0.35976, 0.0], [0.77993, 0.64024, 0.0], [0.72007, 0.14024, 0.5], [0.27993, 0.85976, 0.5]]}, "hill_moduli_GPa": {"young": 124.0, "bulk": 95.6, "shear": 48.3}, "elastic_constants_in_the_relaxed_structures_axes_GPa": [[130.2, 60.3, 89.0, 0.0, 0.0, 0.0], [60.3, 204.4, 42.6, 0.0, 0.0, 0.0], [89.0, 42.6, 144.2, 0.0, 0.0, 0.0], [0.0, 0.0, 0.0, 39.7, 0.0, 0.0], [0.0, 0.0, 0.0, 0.0, 57.9, 0.0], [0.0, 0.0, 0.0, 0.0, 0.0, 70.2]], "elasticity": "Voigt order xx, yy, zz, yz, xz, xy, with engineering shears, from stresses under strains of about 1% with the atoms relaxed. The moduli are Hill's means for random grains.", "run_times": ["r²SCAN relaxation of the cell (6 atoms): 297 s on 4 vCPUs (AMD EPYC).", "r²SCAN relaxation of the cell (6 atoms): 44 s on 16 vCPUs (AMD EPYC).", "r²SCAN relaxation in a strained cell, 9 runs (6 atoms): 61 to 311 s each on 16 vCPUs (AMD EPYC, Intel Xeon).", "r²SCAN bands in the DFT code (6 atoms): 16 s on 16 vCPUs (AMD EPYC)."]}